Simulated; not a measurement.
{"formula": "MgZnSe2", "space_group": "Pmn2_1", "property": "point defect", "of": {"defect": "Li on Zn's site"}, "method": {"name": "r²SCAN+rVV10 supercell at one k-point, searched from several starting structures in PBEsol, corrected for its size, and set against HSE06's band edges", "program": "VASP 6.6.1, with our DFT code for the band edges and the permittivity, and pydefect 0.10.1 for the correction", "known_error": "Twenty-four acceptors' levels were 0.26 eV from measured ones on average, and mostly too deep, and localised holes were up to 0.8 eV too deep; formation energies were 0.5 eV off for Schottky and Frenkel pairs, nearly all in halides, and a like calculation of neutral oxygen vacancies was 0.8 eV off."}, "notes": ["Charges from +1 to −1 were calculated, in a supercell of 48 atoms whose images lie 9.8 Å apart. There, at one mean-value k-point, away from Γ, VASP relaxed ten defect structures with PBEsol, and then, with r²SCAN+rVV10, the best at each charge that the defect held. A relaxation stops, often at its first step in the second functional, once it is predicted to gain under 4 meV more in the first or 8 meV in the second, and that gain is counted. One that runs out of steps may have up to 50 meV left. The size correction (after Kumagai and Oba) uses a static permittivity of 7.6 to 8.2 by axis.", "The remaining notes are on the crystal's structure and ground state.", "The gap in r²SCAN+rVV10 is typically 20 to 30% too narrow, by our tests."], "caution": "Some of these results are doubtful; see the notes after them.", "structure": {"cell": {"a": 4.079, "b": 7.131, "c": 6.657}, "sites": [["Mg", "2a", 0, 0.0864, 0], ["Zn", "2a", 0, 0.4209, 0.499], ["Se", "2a", 0, 0.0958, 0.6168], ["Se", "2a", 0, 0.4262, 0.129]], "relaxed_in": "r²SCAN+rVV10", "starting_structure": "a calculated one from the Alexandria database"}, "values": {"host_band_gap_eV": 3.01, "stable_charges": [0, -1], "further_charges_may_be_stable": true, "transition_levels": [{"charges": "0/-1", "above_valence_band_eV": 0.54, "below_conduction_band_eV": 2.47}], "formation_energy_with_fermi_level_at_valence_band_top_eV": {"0": 0.99, "-1": 1.53}, "formation_energy_with_fermi_level_in_mid_gap_eV": 0.02, "growth_for_these_energies": {"favours_the_defect": "most", "chemical_potentials_from_elements_at_0_K_eV": {"Li": -2.1, "Zn": -1.59}, "in_equilibrium_with": ["the phases into which the crystal would decompose, in its place", "solid MgSe from the Materials Project", "solid ZnSe from the Materials Project", "solid Li₂Se from the Materials Project", "solid MgSe₂ from the Materials Project"]}, "unpaired_electrons": {"0": 1, "-1": 0}, "capture_of_a_carrier": {"charge_before": 0, "captures": "electron", "zero_phonon_line_eV": 2.47, "relaxation_energy_eV": 0.46, "mean_phonon_energy_meV": 26, "huang_rhys_factor": 17.3, "classical_barrier_to_nonradiative_capture_eV": 2.23, "emission_peak_if_radiative_eV": 2.02, "emission_width_at_300_K_eV": 0.38}}, "ground_state": {"method": "r²SCAN+rVV10", "program": "our DFT code", "energy_above_hull_meV_per_atom": 27, "magnetic_order": "none"}, "notes_on_the_results": {"notes": ["Aligned by the mean electrostatic potential, HSE06's valence-band top lies 0.34 eV below r²SCAN+rVV10's, and its conduction-band bottom 0.18 eV above r²SCAN+rVV10's, whose gap is 2.50 eV with the supercell's settings. Unless it is said below, a deep level stays put while those edges move, so its depth changes by that edge's shift.", "At the level (0/−1) the hole is localised on a single Se (one with 1 Li, 1 Mg and 2 Zn neighbours), though it is at the point of spreading. Its energy is taken from the orbital that it empties, in the distorted cell with that orbital filled, since r²SCAN would spread it out, and moves with the valence-band top from r²SCAN to HSE06. It isn't known whether the defect can turn positive, since no starting structure put a second hole into the first one's distortion.", "At a charge of −1, it has 4 Se at 2.48 to 2.52 Å, where Zn had 4 Se at 2.46 Å. At a charge of 0 the defect has the localised hole. 56% of its orbital is on one Se, with 10% on another Se nearby. The first Se's 2 bonds to Zn, of 2.42 Å, lengthen by 0.07 Å, its bond to Mg, of 2.52 Å, lengthens by 0.09 Å, and its bond to Li, of 2.52 Å, lengthens by 0.46 Å. The Se moves 0.28 Å relative to those neighbours.", "These energies put the crystal 27 meV per atom above its competing phases of other formulas, which is within the functional's error, so it is taken as level with them, which narrows the chemical potentials' range or fixes them.", "At a charge of 0 the defect can capture an electron from the conduction-band bottom, which frees 2.47 eV. The atoms then move, by 3.3 amu^½ Å in mass-weighted distance, and give 0.46 eV to phonons, so the emission peaks at 2.02 eV. Of that relaxation, 0.09 eV is the correction for the cell's size, mostly for the ions' polarisation beyond it. The motion and its forces are only those within the cell. By the forces that set off that motion, the phonons' mean energy is 26 meV, and so the Huang–Rhys factor is 17. That makes the band 0.26 eV wide at half its height in the cold, and 0.38 eV at 300 K. The two states' parabolas cross 2.2 eV up, which is the classical barrier to capture without light. Any error in HSE06's gap passes into these energies. Stiff modes rule the phonons' mean energy, so the Huang–Rhys factor is a lower bound. In our tests in GaN, this method's emission peaks were 0.15 to 0.9 eV too low.", "With the Fermi level less than 1.48 eV below the conduction-band bottom its energy is below zero, so it would form until it had pushed the Fermi level back.", "Only the nearest neighbours are listed, so longer bonds may be left out. HSE06 often makes so wide a gap too narrow, by a few tenths of an eV or, in the widest, by over 2 eV, so levels may lie further from one edge or both than is given, and one just inside the true gap may be missed. The edges' error also passes into the formation energies of charged states, and of those with a shallow or localised carrier.", "Another form of this crystal is 3 meV per atom lower, so this one may be unstable to a distortion that this supercell can't hold."]}, "run_times": {"this_property": ["Our DFT code, r²SCAN single point, 2 runs (8 atoms): 9 s (54 k-points) and 15 s (192 k-points) on 4 vCPUs (AMD EPYC).", "Our DFT code, r²SCAN single point with band energies, 3 runs (8 atoms): from 8 s (54 k-points, bands at 4 k-points) to 15 s (108 k-points, bands at 4 k-points) on 4 vCPUs (AMD EPYC), summing to 37 s.", "Our DFT code, HSE06 single point (8 atoms, 54 k-points): 28 s on 16 vCPUs (AMD EPYC).", "Our DFT code, r²SCAN DFPT Γ-point phonons, permittivity and Born charges with their ground state (8 atoms, 90 k-points, further k-points of its own for the field's response): 63 s on 16 vCPUs (AMD EPYC).", "pydefect, finite-size charge corrections, 16 runs: 2 to 3 s each on 4 vCPUs (AMD EPYC), summing to 35 s.", "Its runs, timed or not, include those on the perfect crystal, and any on an element, but not those behind its hull of competing phases."]}}